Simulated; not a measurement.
{"defect": "interstitial H", "place": "5.6 Å from the electrode's outer plane at interface 1, in the monoclinic HfO₂", "stack": "monoclinic HfO₂(010) between TiN(001) electrodes with 3.7 more O per nm²", "series": ["Interstitial H, in a stack of monoclinic HfO₂(010) between TiN(001) electrodes with 3.7 more O per nm², by its depth"], "model": "The clean cell has 296 atoms and an area of 107 Å², with sides of 10.6 and 10.7 Å. It repeats the electrode and the oxide with no vacuum, so it's a shorted capacitor with two interfaces, whose outer planes of metal are 21.8 Å apart. The electrode is 5 atomic planes of rock-salt TiN(001). It's strained by +2.5% and −3.0% in the plane, to fit the oxide, which has r²SCAN's lattice. The oxide has 4 O atoms beyond its formula for each interface. From interface 1 to 2, its planes of 8 cations have 12, 16, 16, 16, 16, 16, 16 and 12 O atoms before, between and after them. The learned potential PET-MAD annealed its faces from 2200 K, with springs that kept the electrode whole and the layers from mixing. r²SCAN took the lowest of 3 such stacks, tried 14 local disturbances on it (none of the last round lowered it by over 0.06 eV), and relaxed its atoms and period. It is one model, and a real interface has many structures. ", "method": "Plane-wave PAW DFT, with waves that fade out about a cutoff of 510 eV and end at 561, a shifted 2×2×1 k-mesh and 0.2 eV of Gaussian smearing, extrapolated to none. The meta-GGA r²SCAN and the screened hybrid HSE06 each relaxed all the atoms, and the meta-GGA LAK is a single point on r²SCAN's structures. Each functional's last run had a search for lower electronic states, and a free spin unless a note says otherwise. A hybrid gives the oxide the widest gap of these, and is the least suited to the metal. The learned potential PET-MAD relaxed 28 starts at this site. r²SCAN relaxed 3 of the resulting forms, and then the lowest with its ions moved as for a higher and a lower charge. HSE06 began from r²SCAN's lowest, from any near rival of another charge, and with those moves if a level lay near the Fermi level. Before r²SCAN's lowest form was chosen, another learned potential relaxed 64 distortions of the best so far, and r²SCAN relaxed 3 of the new forms that it gave. The lattice is the clean stack's. Every formation energy includes r²SCAN's step to a 4×4×1 mesh, which is −0.02 eV. The oxide's band edges are its bulk's in the same functional, lined up by the potential at its inner atoms. The cell is neutral, so any charge on the defect comes from the electrodes, whose Fermi level sets it. Every value is for this cell's 9.4 × 10¹³ defects per cm², with no correction to a lone defect. Inside the oxide that density favours smaller charges, lowers a positive defect's levels and raises a negative one's. No value has vibrations or temperature.", "known_errors": "Against 10 measured barriers for electrons, in stacks with stoichiometric interfaces, HSE06 was 1.34 eV off on average (42% of their size), mostly too low. That failed our check, as it did no better between like cases than predicting no change. Against 8 measured barriers for electrons, in stacks with oxidised interfaces, HSE06 was 0.80 eV off on average (25% of their size), mostly too low. That failed our check, as it did no better between like cases than predicting no change. A defect's shift of the barrier had the measured sign in 9 of 9 cases in HSE06, as a median over sites, though 7 of those medians were under 0.1 eV. No formation energy or size of a shift was checked. Where this model's barriers differ from a real gate's, a defect inside the oxide can take another charge there, and its energy differs by about its charge times that. In r²SCAN, doubling the cell's area (at one k-point) lowered the formation energies of charged defects inside the oxide by 0.07 to 0.21 eV in HfO₂ (four cases, averaging 3.5% of their mean size) and by 0.4 to 0.5 eV in SiO₂ (three, 23%). It moved two in amorphous Al₂O₃ by −0.1 and +0.7 eV, the second of which had rebuilt the small cell's glass, and two at an interface by up to 0.06 eV. A harder search, from other random starts, agreed within 0.02 eV in 22 of 23 sampled cases, and lowered one O vacancy in a glass by 1.4 eV (23%). Both used only PET-MAD. Further starts from another learned potential lowered 5 of 50 cases by over 0.1 eV, by a median of 0.4 eV (19%) and up to 4.8, and the method says whether this case had those. No search annealed, so a lower form can still be missed, above all in a glass.", "notes": ["In HSE06 and r²SCAN the bonding also changed over 5 Å from the defect (5 bonds), which is particular to this model, and the bands' shifts include that dipole.", "Only places within 3 to 4 Å of one void were tried."], "conventions": "A formation energy exchanges atoms with H₂ molecules. Edges and peaks count from the Fermi level, and the near atoms' places from the defect, with z rising through the oxide from interface 1 to 2. The barrier runs from the Fermi level to the oxide's conduction edge, and HSE06's is for its own relaxed stack. The bands' shift fades towards a far electrode because the two are shorted. A peak is one in the density of Kohn–Sham states on the oxide's atoms near the defect, between −5 and +2.8 eV, and isn't a charge transition level. An orbital of both spins that lay wholly on those atoms would count as two states. The defect's charge state counts from the clean site, and is inferred from the count of electrons, the spin and the electrode's gain of Bader electrons, where those agree. Other charge states are given if they were found within 0.7 eV in r²SCAN, or 0.35 in HSE06. The electrode's gain is a tenth to four fifths of the charge, since the oxide's polarisation offsets part of it, and its outer layer can take part.", "formation_energy_eV": {"HSE06": 0.93, "LAK": 0.95, "r²SCAN": 0.78}, "inferred_charge_state": {"HSE06": "+1", "LAK": "+1", "r²SCAN": "+1"}, "electron_barrier_of_the_clean_interface_eV": {"HSE06": 1.87, "LAK": 1.81, "r²SCAN": 1.71}, "agreement_of_the_functionals": {"formation_energy": "the same sign in all, with a spread of 0.17 eV, or 19% of its mean size"}, "relaxed_structure": {"HSE06": {"bonds_angstrom": {"H297": {"O164": 1.02, "Hf156": 2.23}}, "new_bonds_between_host_atoms_angstrom": {"N21–Hf278": 2.68, "N116–Hf130": 2.45}, "broken_bonds_angstrom": {"Hf130–O149": 3.22, "O258–Hf278": 3.01}, "largest_move_of_a_host_atom_angstrom": {"within 5 Å": 0.28, "beyond": 0.43}, "near_atoms_angstrom": {"H297": [0.0, 0.0, 0.0], "O164": [0.58, -0.14, 0.83], "O140": [-0.35, -0.54, -1.34], "Hf156": [0.69, -2.1, -0.24], "O144": [1.04, 1.9, -1.26], "Hf160": [2.42, 0.89, 0.2], "O176": [-1.96, -0.17, 1.7], "O152": [2.24, -0.9, -0.99], "O148": [-1.6, 1.8, -1.13], "Hf180": [-0.3, 0.94, 2.48], "O170": [1.18, 2.23, 1.36], "Hf132": [-0.13, 1.05, -2.83], "O166": [-1.47, 2.3, 1.34], "Hf159": [-2.94, 0.89, 0.26], "O168": [-0.61, -2.82, 1.3], "Hf154": [-0.22, 3.2, -0.2], "O151": [-3.07, -0.74, -0.98]}}, "r²SCAN": {"bonds_angstrom": {"H297": {"O164": 1.04, "Hf156": 2.22}}, "new_bonds_between_host_atoms_angstrom": {"N116–Hf130": 2.5, "Hf129–O292": 2.79}, "broken_bonds_angstrom": {"Hf130–O149": 3.22, "O258–Hf278": 3.06}, "largest_move_of_a_host_atom_angstrom": {"within 5 Å": 0.28, "beyond": 0.43}}}, "other_minima_without_the_electronic_search": {"r²SCAN": [{"eV_higher": 0.1, "bonded_to": "one O"}, {"eV_higher": 0.21, "bonded_to": "one O"}, {"eV_higher": 0.26, "bonded_to": "one O"}, {"eV_higher": 0.84, "bonded_to": "one O"}, {"eV_higher": 1.01, "bonded_to": "three Hf"}]}, "electrons": {"HSE06": {"oxide_edges_nearest_the_defect_in_the_clean_stack_eV": {"valence": -3.81, "conduction": 1.87}, "those_edges_as_the_layer_of_defects_shifts_them_eV": {"valence": -3.87, "conduction": 1.82}, "peaks_that_it_adds_in_that_gap": "none found", "bader_electrons_gained_by_the_electrode": 0.6, "bader_charges": {"H297": 0.63, "O164": -1.37, "Hf156": 2.75}, "their_changes_from_the_clean_stack": {"O164": -0.02, "Hf156": -0.03}, "spin_on_the_near_atoms_muB": 0.0, "shift_of_the_oxide's_bands_eV_by_distance_from_that_interface": {"5 Å": -0.05, "9 Å": -0.1, "12 Å": -0.07, "15 Å": -0.01, "18 Å": 0.03}}, "LAK": {"oxide_edges_nearest_the_defect_in_the_clean_stack_eV": {"valence": -2.99, "conduction": 1.81}, "those_edges_as_the_layer_of_defects_shifts_them_eV": {"valence": -3.05, "conduction": 1.75}, "peaks_that_it_adds_in_that_gap": "none found", "bader_electrons_gained_by_the_electrode": 0.59, "bader_charges": {"H297": 0.62, "O164": -1.37, "Hf156": 2.75}, "their_changes_from_the_clean_stack": {"O164": -0.01, "Hf156": -0.02}, "spin_on_the_near_atoms_muB": 0.0, "shift_of_the_oxide's_bands_eV_by_distance_from_that_interface": {"5 Å": -0.06, "9 Å": -0.08, "12 Å": -0.04, "15 Å": 0.01, "18 Å": 0.04}}, "r²SCAN": {"oxide_edges_nearest_the_defect_in_the_clean_stack_eV": {"valence": -2.87, "conduction": 1.71}, "those_edges_as_the_layer_of_defects_shifts_them_eV": {"valence": -2.93, "conduction": 1.65}, "peaks_that_it_adds_in_that_gap": "none found", "bader_electrons_gained_by_the_electrode": 0.59, "bader_charges": {"H297": 0.62, "O164": -1.35, "Hf156": 2.7}, "their_changes_from_the_clean_stack": {"O164": -0.02, "Hf156": -0.03}, "spin_on_the_near_atoms_muB": 0.0, "shift_of_the_oxide's_bands_eV_by_distance_from_that_interface": {"5 Å": -0.05, "9 Å": -0.08, "12 Å": -0.04, "15 Å": 0.01, "18 Å": 0.04}}}, "run_times": ["search of the defect's forms with the learned potential PET-MAD (297 atoms): 238 s on 16 vCPUs (Intel Xeon).", "relaxation with r²SCAN, 2 runs (296 atoms): 136 to 757 s each on 16 vCPUs (AMD EPYC, Intel Xeon 6975P-C).", "single point with r²SCAN, 4 runs (296 to 297 atoms): 256 to 2,374 s each on 32 vCPUs (AMD EPYC, AMD EPYC 9755).", "relaxation with r²SCAN, 5 runs (297 atoms): 532 to 1,685 s each on 32 vCPUs (AMD EPYC, AMD EPYC 9755, Intel Xeon).", "relaxations with a learned potential, and not DFT (297 atoms): 15 s on one shared H100.", "relaxation with r²SCAN, 3 runs (297 atoms): 26 to 31 s each on one H100.", "single point with HSE06, 2 runs (296 to 297 atoms): 221 to 256 s each on one H100.", "relaxation with HSE06, 2 runs (296 atoms): 43 to 54 s each on one H100.", "single point with HSE06 (296 atoms): 195 s on one H200.", "relaxation with HSE06 (297 atoms): 1,718 s on 60 vCPUs (AMD EPYC).", "run in the DFT code that needed a larger machine (297 atoms): 3,871 s on 60 vCPUs (AMD EPYC).", "single point with LAK, 2 runs (296 to 297 atoms): 731 to 1,236 s each on 32 vCPUs (AMD EPYC, Intel Xeon)."]}